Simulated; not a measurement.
{"formula": "AuRhSe4", "space_group": "C2/m", "property": "relaxed structure and formation energy", "method": {"name": "r²SCAN", "program": "dft", "known_error": "On compounds other than oxides and halides in our tests, it missed measured formation enthalpies by 0.06 eV per atom and volumes by 1.6% on average. Its competing phases and elements may have used any of our builds. Put on one zero, their energies agreed within 0.13 meV per atom in nine of ten, but about one magnetic run in fifty ended in another state."}, "notes": ["A learned potential took the relaxation's first steps, and DFT finished it. No distortion of lower symmetry was looked for, except any that an order of spins or orbitals brings, so the crystal may be unstable against one.", "The values with spin–orbit coupling rest on a further run, with no atom moved. All the others leave it out.", "The hull is built from a list of measured and predicted phases of these elements, in the same method. Most of those were relaxed by a learned potential and then loosely by DFT, which in a few left the potential's cell as it was.", "In our tests the cohesive energies of 22 transition metals missed by 0.4 eV per atom on average, and a compound carries its elements' errors in proportion.", "A label such as Se1 counts that element's sites, in the structure's order.", "The formation energy is relative to fcc Au, fcc Rh and trigonal Se."], "caution": "Some of these results are doubtful; see the notes after them.", "structure": {"cell": {"a": 11.681, "b": 3.732, "c": 6.963, "beta": 122.87}, "sites": [["Au", "2a", 0, 0, 0], ["Rh", "2d", 0, 0.5, 0.5], ["Se", "4i", 0.1129, 0, 0.7854], ["Se", "4i", 0.3384, 0, 0.6195]], "relaxed_in": "r²SCAN", "before_relaxation": {"source": "a calculated one from the Alexandria database", "space_group": "C2/m", "cell": {"a": 11.783, "b": 3.77, "c": 7.001, "beta": 123.86}, "sites": [["Au", "2a", 0, 0, 0], ["Rh", "2d", 0, 0.5, 0.5], ["Se", "4i", 0.1152, 0, 0.7875], ["Se", "4i", 0.3408, 0, 0.6232]]}}, "values": {"formation_energy_eV_per_atom": -0.253, "energy_above_hull_meV_per_atom": 96, "cohesive_energy_eV_per_atom": 3.41, "band_gap_eV": 0.0, "states_at_fermi_level_per_eV_per_atom": 0.1, "unenhanced_sommerfeld_coefficient_mJ_per_K2_per_mol_of_atoms": 0.24, "density_g_per_cm3": 8.02, "volume_Å3_per_atom": 21.25, "magnetic_order": "none", "formation_energy_with_spin_orbit_eV_per_atom": -0.25, "band_gap_with_spin_orbit_eV": 0.0, "states_at_fermi_level_with_spin_orbit_per_eV_per_atom": 0.11, "dimensions_of_bonding": 3, "is_polar": false, "nearest_neighbours_Å": {"Rh–Se": 2.44, "Au–Se": 2.47}, "neighbours": {"Au": "6 Se (2 at 2.47 and 4 at 2.94 Å, the nearest two 180° apart)", "Rh": "6 Se (2 at 2.44 and 4 at 2.52 Å) [RhSe₆ octahedron, angles 84 to 96°]", "Se1": "1 Au at 2.47 Å and 2 Rh at 2.52 Å", "Se2": "1 Rh at 2.44 Å, 2 Se at 2.60 Å and 2 Au at 2.94 Å"}, "shortest_distances_of_other_pairs_Å": {"Au–Au": 3.73, "Rh–Rh": 3.73, "Au–Rh": 3.95}, "lowest_mixture_of_other_formulas": [{"formula": "Rh3Se8", "space_group": "R-3", "share_of_atoms": 0.611, "formation_energy_eV_per_atom": -0.457, "structure_is_from": "the Materials Project"}, {"formula": "AuSe", "space_group": "C2/m", "share_of_atoms": 0.333, "formation_energy_eV_per_atom": -0.132, "structure_is_from": "the Materials Project"}, {"formula": "Se", "share_of_atoms": 0.056}], "energy_above_that_mixture_meV_per_atom": 71}, "notes_on_the_results": {"notes": ["The states at the Fermi level are averaged over about 0.1 eV. Its bands overlap so little that this average may be what gives it most of them, so they and the Sommerfeld coefficient are only rough.", "Through its 6 Se, Au shares edges with 2 Au and 4 Rh. Through its 6 Se, Rh shares edges with 4 Au and 2 Rh.", "The crystal lies 96 meV per atom above another structure of this formula, one built by analogy with a form of AuIrSe₄, in space group P2/m. That structure has a formation energy of −0.349 eV per atom and 22.0 Å³ per atom, and is listed with 6 atoms in its primitive cell. On its own mesh of k-points, that structure's gap is 0.1 eV in r²SCAN (a full calculation, which looks between those k-points, may find it up to 1 eV narrower, or closed).", "No lower state came from starting with parallel spins.", "It has no gap, as the valence and conduction bands overlap, by at least 0.19 eV.", "With spin–orbit coupling it has no gap, as the valence and conduction bands overlap by at least 0.15 eV. Without it there is none, as they overlap by at least 0.19 eV. The two overlaps come from different k-points, so a change in them needn't all be the coupling's.", "Its bands, in r²SCAN, touch or overlap only slightly, and that functional can close a real gap."]}, "run_times": {"relaxation_and_ground_state": ["The learned potential PET-MAD, first guess at the structure, which DFT may not use (6 atoms): 13 s on 4 vCPUs (AMD EPYC).", "r²SCAN single point, 5 runs (6 atoms): from 6 s (72 k-points, spin-polarised) to 45 s (735 k-points) on 4 vCPUs, summing to 1.7 min.", "r²SCAN relaxation (6 atoms, 320 k-points, 9 steps): 33 s on 16 vCPUs (Intel Xeon).", "r²SCAN single point with band energies, 2 runs (6 atoms, 384 k-points): 9 s (bands at 482 k-points) and 27 s (bands at 1,690 k-points) on 16 vCPUs (AMD EPYC).", "r²SCAN single point with band energies, 2 runs (6 atoms, 384 k-points): 27 s (bands at 65 k-points) and 28 s (bands at 35 k-points) on 4 vCPUs (Intel Xeon).", "r²SCAN single point with density of states (6 atoms, 144 k-points, 1,152-point k-mesh for the density of states): 19 s on 16 vCPUs (Intel Xeon).", "r²SCAN+SOC single point with density of states (6 atoms, 144 k-points, 1,152-point k-mesh for the density of states): 49 s on 16 vCPUs (AMD EPYC).", "r²SCAN+SOC single point with band energies (6 atoms, 144 k-points, bands at 11 k-points): 9 s on 16 vCPUs (Intel Xeon).", "Together these used 50 vCPU-minutes."]}}